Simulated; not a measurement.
{"what": "the Ti 2p and N 1s XPS lines at a defect", "defect": "a vacancy of N", "place": "in the electrode's outer plane at interface 1", "stack": "amorphous SiO₂ between TiN(001) electrodes with 1.7 more O per nm²", "series": ["XPS lines: The electrode's outermost N site at interface 1, in a stack of amorphous SiO₂ between TiN(001) electrodes with 1.7 more O per nm², by what takes it", "XPS lines: A vacancy of N, in a stack of amorphous SiO₂ between TiN(001) electrodes with 1.7 more O per nm², by its depth"], "model": "The clean cell has 266 atoms and an area of 116 Å², with sides of 10.8 and 10.8 Å. It repeats the electrode and the oxide with no vacuum, so it's a shorted capacitor with two interfaces, whose outer planes of metal are 20.8 Å apart. The electrode is 5 atomic planes of rock-salt TiN(001). It has r²SCAN's lattice. The oxide has 2 O atoms beyond its formula for each interface. The learned potential PET-MAD melted the oxide and cooled it over 19 ps to its bulk's density, with springs that kept the electrode whole, the silica fully bonded and the layers from mixing. r²SCAN took the lowest of 2 such stacks, tried 14 local disturbances on it (none of the last round lowered it by over 0.06 eV), and relaxed its atoms and period. It is one model, and a real interface has many structures. A barrier comes from a straight line through the oxide's inner potentials, extended towards the metal, though in a glass they can bend. ", "method": "XPS binding energies by ΔSCF in VASP 6.6.1, with plane waves to 420 eV and PAW potentials, in the meta-GGA r²SCAN, the meta-GGA LAK and the GGA PBEsol, each self-consistent. A binding energy is the total energy with one core electron taken from one atom, less the ground state's, with the atoms held. The valence electrons relax about the hole. The hole is spherical and has no spin, and the other core electrons are frozen, so there are no multiplets, spin–orbit splittings, satellites or widths. The structures were relaxed beforehand in our DFT code's r²SCAN. The runs have the one k-point (¼, ¼, 0), 0.2 eV of Gaussian smearing and no spin. The electron goes to the Fermi level, so the cell stays neutral. The hole's periodic images are removed by this study's own model of a Gaussian charge between grounded plates, with the oxide's calculated optical permittivity. The metal's electrons screen the hole, partly on its own atom, whose gain is counted in the bands within about 1 eV of the Fermi level. Holes are made only in the metal and within about 5.5 Å of it, since in so small a cell a further one and its images can pull the oxide's conduction band down to the Fermi level. The defect has the lowest form that a search found near its site, from starts that were built by rule or proposed by learned potentials. It's named as it was built, and its bonds show what it became. Only a few of the added and near atoms have a hole. Most near ones were picked for a bond to an added atom or for the largest change of their potential in our DFT code, so they aren't typical. The Fermi level sets its charge. Its own images are removed by that model too, with the static permittivity and a charge that is fitted to the far atoms' levels. The PAW files are N, O, Si_GW and Ti_sv. Where mixing didn't settle, a run went on by direct minimisation, and any error from FEXCP is that first try's.", "known_errors": "Against measurements, this study's HSE06 values (r²SCAN's at metals) were off on average by 0.32 eV (28.4%) in 55 shifts of atoms at interfaces or defects (with the right sign in 50 of the 51 of 0.3 eV or more), 0.33 eV (12.1%) in 16 shifts between layers (with the right sign in 16 of the 16 of 0.3 eV or more) and 0.42 eV (42% of a typical shift of 1 eV) in 38 lines counted from another element's or from a metal's Fermi level. Our marks are 25% with nine right signs in ten for each of the first two groups, and 0.5 eV for the third. By those, the first misses. Without GeO₂'s values, whose miss led us to change Ge's PAW file, the first group was 0.29 eV (26.6%) off, and the first misses. 49 more measured values have no calculated one. A measured peak's assignment to a bonding is itself often inferred, and some were measured on another shell, as Ga's and Ge's 3d. As a test of the frozen core, HSE06's shifts between gas molecules were set against all-electron ΔSCF in PySCF: Ti 2p was, in one shift, 0.29 eV (7%) too large; N 1s was, on average over 5 shifts, 0.07 eV (2%) off. The oxide's binding energies include this model's interface dipole, and are probably too high: against 18 measurements, such stacks' barriers for electrons in our DFT code's HSE06 were 0.8 eV off on average (25%) with oxidised interfaces and 1.3 eV (42%) with stoichiometric ones, mostly too low. In r²SCAN, in two stacks on Ru, a 4 × 4 mesh of k-points lowered the metal's line by 0.12 to 0.13 eV, which can be most of a metal atom's shift, and six of the oxide's by up to 0.06 eV (6% of a shift of 1 eV). In four stacks, twice the area moved eight of the oxide's lines by −0.07 to +0.12 eV. It raised most those whose hole draws part of an electron into the oxide, as happens where the barrier is low. ", "conventions": "A shift is positive where the binding energy is higher, and counts from a layer's mean line in the clean stack: Ti 2p and N 1s from that of the electrode. A mean line is that of the layer's regular inner atoms, with their mean initial state and the mean screening of up to three of them. In the oxide they are those 3 to 5.5 Å from the metal, which screens them more than it would a thick film, and so unevenly that this zero is uncertain by a few tenths of an eV. A shift's initial-state part is that of the core's Kohn–Sham level in the ground state, and its final-state part is the rest, which comes from how the hole is screened. Each binding energy is calculated as a difference from the same line in a gas, and put on an absolute scale by the measured Ti 2p₃/₂ at 465.4 eV in TiCl₄ (as given in Kahk, Faraday Discuss., 236, 364, 2022) and N 1s at 405.56 eV in NH₃ (as given in Huang, J. Chem. Theory Comput., 20, 7990, 2024). A shift uses no measured value. Bader charges are our DFT code's, in r²SCAN, without the hole. Atoms keep their numbers in the clean stack. A depth counts from the plane that divides two layers, which an interface's own atoms can lie on either side of. Added atoms follow the last. A change is an atom's binding energy with the defect, less its own in the clean stack. Places in Å count from the defect's centre, with z across the layers.", "mean_lines_of_the_clean_stack": [{"line": "Ti 2p", "layer": "electrode", "inner_atoms": 13, "of_which_a_hole_counts_in_the_mean": 1, "shift_eV": "the zero", "Ti 2p₃/₂ binding energy from the Fermi level, eV": {"r²SCAN": 455.09, "LAK": 454.97, "PBEsol": 455.55}, "standard_deviation_of_their_initial_state_shifts_in_PBEsol_eV": 0.05}, {"line": "N 1s", "layer": "electrode", "inner_atoms": 13, "of_which_a_hole_counts_in_the_mean": 1, "shift_eV": "the zero", "N 1s binding energy from the Fermi level, eV": {"r²SCAN": 397.22, "LAK": 397.17, "PBEsol": 397.44}, "standard_deviation_of_their_initial_state_shifts_in_PBEsol_eV": 0.04}], "the_same_atoms_in_the_clean_stack": [{"atom": "Ti117", "place": "0.3 Å outside the electrode's outer plane at interface 1", "bonds_angstrom": {"O208": 1.906, "N107": 1.99, "N113": 2.103, "N106": 2.175, "N83": 2.365, "N112": 2.366}, "bader_charge": 2.05, "Ti 2p shift, eV": {"r²SCAN": 0.86, "LAK": 0.91, "PBEsol": 0.73}, "parts_of_PBEsol's_shift_eV": {"initial_state": 0.8, "final_state": -0.07}, "Ti 2p₃/₂ binding energy from the Fermi level, eV": {"r²SCAN": 455.96, "LAK": 455.88, "PBEsol": 456.28}}, {"atom": "N112", "place": "0.5 Å outside the electrode's outer plane at interface 1", "bonds_angstrom": {"Si259": 1.713, "Ti124": 2.195, "Ti123": 2.249, "Ti117": 2.366, "Ti116": 2.369, "Ti94": 2.68}, "bader_charge": -2.11, "N 1s shift, eV": {"r²SCAN": 0.11, "LAK": 0.16, "PBEsol": 0.05}, "parts_of_PBEsol's_shift_eV": {"initial_state": -0.26, "final_state": 0.31}, "N 1s binding energy from the Fermi level, eV": {"r²SCAN": 397.33, "LAK": 397.33, "PBEsol": 397.49}}], "with_the_defect": [{"place": "in the electrode's outer plane at interface 1", "atoms_with_a_hole": [{"atom": "Ti117", "which": "2.3 Å from the defect's centre", "place": "0.3 Å outside the electrode's outer plane at interface 1", "bonds_angstrom": {"O208": 1.921, "N106": 1.991, "N107": 2.012, "N83": 2.304, "N112": 2.325}, "bader_charge": 1.85, "Ti 2p shift, eV": {"r²SCAN": 0.62, "LAK": 0.67, "PBEsol": 0.48}, "parts_of_PBEsol's_shift_eV": {"initial_state": 0.52, "final_state": -0.04}, "Ti 2p₃/₂ binding energy from the Fermi level, eV": {"r²SCAN": 455.71, "LAK": 455.64, "PBEsol": 456.03}, "change_eV": {"r²SCAN": -0.25, "LAK": -0.23, "PBEsol": -0.25}, "parts_of_PBEsol's_change_eV": {"initial_state": -0.28, "final_state": 0.03}}, {"atom": "N112", "which": "3.0 Å from the defect's centre", "place": "0.5 Å outside the electrode's outer plane at interface 1", "bonds_angstrom": {"Si259": 1.723, "Ti124": 2.16, "Ti123": 2.268, "Ti117": 2.325, "Ti116": 2.386, "Ti94": 2.663}, "bader_charge": -2.12, "N 1s shift, eV": {"r²SCAN": 0.35, "LAK": 0.38, "PBEsol": 0.28}, "parts_of_PBEsol's_shift_eV": {"initial_state": -0.04, "final_state": 0.32}, "N 1s binding energy from the Fermi level, eV": {"r²SCAN": 397.57, "LAK": 397.55, "PBEsol": 397.72}, "change_eV": {"r²SCAN": 0.24, "LAK": 0.22, "PBEsol": 0.24}, "parts_of_PBEsol's_change_eV": {"initial_state": 0.22, "final_state": 0.02}}], "near_atoms_angstrom": {"Ti95": [0.05, 0.02, -2.16], "Ti125": [-2.22, -0.43, -0.14], "Ti117": [2.2, 0.55, 0.27], "Ti124": [0.41, -2.27, -0.09], "Ti118": [-0.48, 2.24, 0.24], "N83": [2.08, 0.38, -2.02], "N121": [-1.61, -2.45, 0.03], "N84": [-0.4, 2.05, -2.06], "N107": [1.65, 2.47, 0.03], "N114": [-2.48, 1.63, 0.04], "N90": [0.43, -2.09, -2.08], "O208": [1.95, 0.58, 2.18], "N91": [-2.07, -0.42, -2.11], "N112": [2.42, -1.75, 0.51], "O263": [-0.54, 2.3, 2.12], "Ti87": [1.65, 2.42, -2.1], "Ti96": [-2.44, 1.65, -2.12]}, "PBEsol's initial-state changes of the near atoms' lines, with no hole, eV": {"Ti95 2p": -0.22, "Ti125 2p": -0.27, "Ti117 2p": -0.28, "Ti124 2p": -0.31, "Ti118 2p": -0.3, "N83 1s": 0.09, "N121 1s": -0.02, "N84 1s": 0.08, "N107 1s": -0.02, "N114 1s": -0.01, "N90 1s": 0.0, "O208 1s": 0.02, "N91 1s": 0.0, "N112 1s": 0.22, "O263 1s": 0.01, "Ti87 2p": 0.03, "Ti96 2p": 0.06}}], "agreement_of_the_functionals_on_the_changes": {"margin": 0.1, "all methods": {"on_each_atom's_sign": {"agree": 2, "disagree": 0}, "on_each_pair's_order": {"agree": 1, "disagree": 0}}, "LAK against r²SCAN": {"on_each_atom's_sign": {"agree": 2, "disagree": 0}, "on_each_pair's_order": {"agree": 1, "disagree": 0}, "mean_difference": 0.0, "mean_absolute_difference_as_percent_of_the_mean_size": 8.2, "mean_absolute_difference_in_changes_between_atoms_as_percent_of_their_mean_size": 8.2}, "PBEsol against r²SCAN": {"on_each_atom's_sign": {"agree": 2, "disagree": 0}, "on_each_pair's_order": {"agree": 1, "disagree": 0}, "mean_difference": 0.0, "mean_absolute_difference_as_percent_of_the_mean_size": 0.0, "mean_absolute_difference_in_changes_between_atoms_as_percent_of_their_mean_size": 0.0}}, "median minutes for one hole on 32 CPUs, with each functional starting from the last one's orbitals": {"PBEsol": 10.8, "r²SCAN": 5.8, "LAK": 5.2}, "run_times": ["single points of the ground state in VASP, in PBEsol, then r²SCAN, then LAK, 2 runs (265 to 266 atoms): 2,598 to 2,772 s each on 32 vCPUs (AMD EPYC, Intel Xeon).", "single points with a core hole in VASP, in PBEsol, then r²SCAN, then LAK, 6 runs (265 to 266 atoms): 1,079 to 2,414 s each on 32 vCPUs (AMD EPYC, Intel Xeon)."]}